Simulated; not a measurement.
{"formula": "Ga2TeSe2", "space_group": "Cc", "property": "electric field gradients and quadrupole couplings", "method": {"name": "r²SCAN+rVV10", "program": "dft", "known_error": "In our tests on 74 crystals, 83 quadrupole couplings of various elements lay typically 10% from the measured ones, and within 25% four times in five, though small ones can be far off."}, "notes": ["The gradients are for atoms at rest. Vzz is the tensor's principal value of largest size. A coupling is the size of eQVzz/h, for the isotope's tabulated quadrupole moment Q (Stone, IAEA, INDC(NDS)-0833, 2021). A site's number counts its element's sites in the structure's order.", "Spin–orbit coupling is left out, which can move the gradients at and beside Te. In our tests it moved some heavy elements' by next to nothing, and Bi's in Bi₂Se₃ by over half.", "The remaining notes are on the crystal's structure and ground state.", "The gap in r²SCAN+rVV10 is typically 20 to 30% too narrow, by our tests."], "caution": "The crystal's structure or ground state is in some doubt; see the notes after the results.", "structure": {"cell": {"a": 11.899, "b": 7.017, "c": 7.638, "beta": 120.88}, "sites": [["Ga", "4a", 0, 0.0547, 0], ["Ga", "4a", 0.1673, 0.3934, 0.5057], ["Te", "4a", 0.0171, 0.4164, 0.1082], ["Se", "4a", 0.2065, 0.0895, 0.6528], ["Se", "4a", 0.3642, 0.4118, 0.1246]], "relaxed_in": "r²SCAN+rVV10", "starting_structure": "a calculated one from the Open Quantum Materials Database"}, "values": {"sites": {"Ga1": {"Vzz_1e21_V_per_m2": -5.34, "asymmetry": 0.11, "Vzz_axis": "towards a neighbouring Se", "isotope": "69Ga", "quadrupole_coupling_size_MHz": 22.1, "highest_NQR_line_MHz": 11.1}, "Ga2": {"Vzz_1e21_V_per_m2": -4.93, "asymmetry": 0.44, "Vzz_axis": "towards a neighbouring Se", "isotope": "69Ga", "quadrupole_coupling_size_MHz": 20.4, "highest_NQR_line_MHz": 10.5}, "Te": {"Vzz_1e21_V_per_m2": -25.5, "asymmetry": 0.21}, "Se1": {"Vzz_1e21_V_per_m2": -33.8, "asymmetry": 0.42}, "Se2": {"Vzz_1e21_V_per_m2": -19.2, "asymmetry": 0.13}}}, "ground_state": {"method": "r²SCAN+rVV10", "program": "dft", "energy_above_hull_meV_per_atom": 26, "magnetic_order": "none"}, "notes_on_the_results": {"notes": ["By Löwdin's projections, Ga1's p orbital along the axis of Vzz holds 0.61 electrons, and the two across it 0.57 each on average; Ga2's p orbital along the axis of Vzz holds 0.62 electrons, and the two across it 0.60 each on average. These counts move charge from anions to cations, so they compare only between sites with like neighbours, and to about 0.03 electron. In our tests an imbalance of under 0.2 electron followed the gradient poorly.", "The remaining notes are on the crystal's structure and ground state.", "The crystal lies 26 meV per atom above another structure of this formula, one from the Materials Project in space group I4_1md."]}, "run_times": {"this_property": ["r²SCAN+rVV10 single point with electric field gradients (10 atoms, 144 k-points): 16 s on 16 vCPUs (AMD EPYC).", "r²SCAN+rVV10 single point (10 atoms, 144 k-points): 18 s on 16 vCPUs (AMD EPYC).", "Together these used 9.1 vCPU-minutes."]}}